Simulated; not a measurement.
{"formula": "Sr4Ag5Zn2", "space_group": "P2/m", "property": "Bader charges", "method": {"name": "r²SCAN, with Bader's analysis of the density", "program": "our DFT code", "known_error": "In our tests on over 100 crystals, our DFT code's and VASP's mean charges of an element differed by 0.01 e in the median, and by about 0.3 e at most, in perchlorates, where our DFT code's match a calculation with all the electrons."}, "notes": ["Sites are numbered by element in the order of the structure's list, and are given only where an element's atoms differ by 0.05 e or more.", "A Bader charge is not an oxidation state: in a salt it's usually smaller, and in an alloy it also counts how the atoms share the space.", "Our own script averages the atoms' charges, and gives any maximum of the density on a bond between two like atoms of a non-metal or metalloid to those atoms.", "Electrons between the atoms, as in an electride, count as an atom's unless the density has a maximum there."], "values": {"mean_charges_e": {"Sr": 1.34, "Ag": -0.86, "Zn": -0.53}, "charges_of_unlike_sites_e": {"Ag1": -0.74, "Ag2": -0.9, "Ag3": -0.89}, "mean_basin_volumes_Å3": {"Sr": 21.2, "Ag": 31.9, "Zn": 25.7}}, "structure": {"cell": {"a": 7.558, "b": 4.527, "c": 8.645, "beta": 91.44}, "sites": [["Sr", "2m", 0.2384, 0, 0.3728], ["Sr", "2m", 0.2697, 0, 0.8684], ["Ag", "1b", 0, 0.5, 0], ["Ag", "2n", 0.0783, 0.5, 0.6508], ["Ag", "2n", 0.3736, 0.5, 0.1221], ["Zn", "2n", 0.4242, 0.5, 0.6261]], "relaxed_in": "r²SCAN", "starting_structure": "a calculated one from the Alexandria database"}, "ground_state": {"method": "r²SCAN", "program": "our DFT code", "energy_above_hull_meV_per_atom": 52, "magnetic_order": "none"}, "run_times": {"this_property": ["Our DFT code, r²SCAN single point with Bader charges (11 atoms, 320 k-points): 21 s on 16 vCPUs (AMD EPYC)."]}}